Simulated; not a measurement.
{"formula": "TlAs2O6", "space_group": "P-31m", "property": "orbital make-up of the electronic states", "method": {"name": "r²SCAN, with Löwdin's projections of the states", "program": "our DFT code", "known_error": "In our tests on 61 crystals, our DFT code and VASP agreed within 0.05 eV on a centre and 1 point on a share nine times in ten, but another choice of orbitals often changes a share by 10 to 60% of itself, and typically moves a centre by 0.1 eV, or by 0.3 for an early metal's d and 0.7 for a metal's p."}, "notes": ["Our DFT code projects the states on free atoms' orbitals, made orthogonal by Löwdin's method, and our own script averages over energy, so counts and shares are approximate.", "A shell's centre is the mean energy of the middle 80% of its filled states, over all its element's atoms, and its marks are the means around their 10% and 90% points. Its count includes its share of the bonds, so a formally empty shell has one too.", "What a shell has below the lowest energy that is counted, as in the 2s bands of N, O and F, is left out, so its count can be short.", "Energies are from the valence-band top, and states are counted down to −12 eV, or −17 for Tl 6s and As 4s. A shell may have gaps between its marks, so its centre is a mean and needn't be a level. Weight in a distant band can pull a mark far out, and the centre too.", "The shares of the highest filled and the lowest empty state are means over any states that are degenerate with them. Those within 0.3 eV can differ, since a flatter band nearby can outweigh that state.", "The rest of the states lies in shells that aren't named, such as most elements' outer s, or in no orbital, as between the atoms.", "These states are calculated without spin–orbit coupling, which would split Tl 6p.", "The remaining notes are on the crystal's structure and ground state.", "The gap in r²SCAN is typically 20 to 30% too narrow, by our tests."], "structure": {"cell": {"a": 4.868, "c": 11.154}, "sites": [["Tl", "1a", 0, 0, 0], ["Tl", "1b", 0, 0, 0.5], ["As", "4h", "1/3", "2/3", 0.2201], ["O", "6k", 0.3749, 0, 0.1227], ["O", "6k", 0.3809, 0, 0.6935]], "relaxed_in": "r²SCAN", "starting_structure": "a calculated one from the Open Quantum Materials Database"}, "values": {"filled_shells": {"Tl 6s": {"electrons_per_atom": 1.3, "centre_eV": -2.78, "lower_mark_eV": -7.3, "upper_mark_eV": -0.1}, "Tl 6p": {"electrons_per_atom": 0.6, "centre_eV": -3.64, "lower_mark_eV": -6.7, "upper_mark_eV": -1.6}, "As 4s": {"electrons_per_atom": 0.7, "centre_eV": -9.92, "lower_mark_eV": -11.7, "upper_mark_eV": -7.5}, "As 4p": {"electrons_per_atom": 1.2, "centre_eV": -5.72, "lower_mark_eV": -7.5, "upper_mark_eV": -3.6}, "O 2p": {"electrons_per_atom": 4.9, "centre_eV": -3.01, "lower_mark_eV": -7.3, "upper_mark_eV": -0.9}}, "shares_within_0.3_eV_of_the_valence_band_top_percent": {"O 2p": 49, "Tl 6s": 45, "As 4p": 1, "Tl 6p": 1, "the rest": 4}, "shares_within_0.3_eV_of_the_conduction_band_bottom_percent": {"Tl 6s": 34, "O 2p": 27, "As 4s": 12, "Tl 6p": 5, "As 4p": 4, "the rest": 18}, "shares_of_the_highest_filled_state_percent": {"O 2p": 53, "Tl 6s": 43, "As 4p": 1, "the rest": 4}, "shares_of_the_lowest_empty_state_percent": {"Tl 6s": 33, "O 2p": 23, "As 4s": 13, "Tl 6p": 6, "As 4p": 4, "the rest": 20}}, "ground_state": {"method": "r²SCAN", "program": "our DFT code", "energy_above_hull_meV_per_atom": 0, "magnetic_order": "none"}, "run_times": {"this_property": ["Our DFT code, r²SCAN single point with density of states (18 atoms, 108 k-points, 845-point k-mesh for the density of states): 13 s on 16 vCPUs (AMD EPYC)."]}}